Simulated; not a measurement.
{"step": "MoCl4* + SiH3* → MoCl3* + SiH3Cl*", "face": "Mo(111)", "about": "Part of a network of reactions for the thermal atomic layer deposition of Mo on itself. The slab was cut from the crystal at rev-vdW-DF2's lattice (a = 3.149 Å), and is 9.7 Å thick, with its lowest 50% of atoms held. In rev-vdW-DF2 its surface energy is 8% above that of the lowest face that was tried, (110). In rev-vdW-DF2's tests of this slab with Cl, CO and an adatom, a finer k-mesh than the energies' moved an energy of adsorption by up to 0.03 eV (1.5%), a wider cell (where the site was the same) by 0.010 eV (0.6%), and more held layers by 0.06 eV (3.7%), where the percentages are of those energies' mean size.", "method": "Plane-wave PAW DFT in our DFT code. rev-vdW-DF2 made the structures and vibrations, from starts that learned potentials proposed, and r²SCAN+rVV10, optB88-vdW and RPBE are single points on those structures. optB88-vdW is close kin to rev-vdW-DF2, so their agreement shows little, and RPBE has no dispersion, so it binds large fragments too weakly. A star marks what is adsorbed. Each fragment is alone in its cell on a clean face, where a film that grows is crowded and rough. Energies are electronic, with no zero-point energy unless they say so. The slab is Mo84, with its lowest 42 atoms held, in a cell of 1.20 nm² by 25 Å, with a dipole correction. Its k-mesh is 2×2 shifted for structures and 3×3 shifted for energies, which are extrapolated from a Gaussian smearing of 0.2 eV. Each energy had a search for lower electronic states. rev-vdW-DF2's also tested for a magnet, and the other methods have spin only where it found one. Reactants and products are each at their lowest found, and apart, from runs that aren't among those timed here. For a metal complex that any cycle doses, a whole silane, H2, O2, O3 and N2O, that is only among the forms in which it lands from the gas.", "search": "The learned potential PET-MAD began 36 scans and 80 guesses with the bonds half made, and refined the lowest.", "known_errors": ["Against 9 binding energies of H, O and small molecules on Ru, Rh and Ir, derived from measurements, the mean absolute error was 0.33 eV (29% of the mean size) in rev-vdW-DF2, 0.49 (43%) in r²SCAN+rVV10, 0.33 (29%) in optB88-vdW and 0.29 (25%) in RPBE. In rev-vdW-DF2, all of them were too strong. RPBE's error is mostly that of NH₃ and two alkanes, which it binds too weakly or not at all. In rev-vdW-DF2, 7 differences between them of over 0.2 eV (0.61 on average) were 25% off, and 100% had the right sign. So rev-vdW-DF2 missed our pass mark (0.2 eV and 25%, with differences under 50% off and 85% right in sign). Trends between faces are barely tested. No measured case had a halogen, a precursor or a large ligand, or was on Mo or a compound.", "In all 26 whole reactions that were checked against tabulated enthalpies (of metal halides, carbonyls and RuO₄), all four methods put the way from the gaseous precursor to the film too far uphill, by a mean 1.6 to 1.9 eV a molecule (47% to 57% of the mean size). Their spread doesn't show this error, and how it's shared among the steps is unknown.", "A random 162 steps were searched again on PET-MAD alone, about three times as hard and from another seed. In rev-vdW-DF2 its top was over 0.1 eV lower (about 14% of a typical barrier) in 24, and that much higher in 11. Only 10 of the lower ones were converged saddles that lead to the products, and those were at most 0.5 eV lower.", "As a test of the program alone, VASP made r²SCAN+rVV10 single points on the same structures for 1099 steps of smaller fragments without spin. Its barriers differed from our DFT code's by a mean 0.004 eV (0.6% of their mean size), and by at most 0.03."], "outcome": "Its barrier is unknown, which doesn't show that the step is slow. The search with the potential found no path from these reactants to these products.", "reaction_energy_eV": {"rev-vdW-DF2": -0.07, "r²SCAN+rVV10": 0.08, "optB88-vdW": -0.1, "RPBE": -0.36, "range": "0.44 eV, 289% of their mean size (0.18 eV without RPBE)", "signs": "differ"}, "run_times": ["a search for a fragment's poses with the learned potential PET-MAD (89 atoms): 819 s on 16 vCPUs (Intel Xeon).", "a search for a step's saddles with the learned potential PET-MAD (93 atoms): 1,367 s on 16 vCPUs (Intel Xeon)."]}